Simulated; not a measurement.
{"material": "Ga on InGaP₂(001)", "family": "semiconductors under one contact", "design": {"semiconductor": "InGaP2", "face": "(001)", "contact": "Ga"}, "name": "Ga on InGaP₂(001)", "semiconductor": "InGaP2", "semiconductor_face": "(001)", "contact": "Ga", "contact_structure": "α-gallium", "contact_space_group": "Cmce", "spin": "none, so any magnetic order is left out", "terminating_element": null, "segregated_element": null, "method": "Periodic cells of alternating semiconductor and contact, each with two interfaces and its own orientation of the contact, which takes the strain. The learned potential PET-MAD chose each cell's endings and arrangement. Our DFT code then relaxed all but the semiconductor's middle in r²SCAN (PAW, 480 eV). A barrier joins r²SCAN's Fermi level to the bulk's HSE06 band edges through the electrostatic potential in that middle, with spin–orbit coupling in the valence edge. It and the interface energy are means of the cell's two interfaces. The interface energy is against the bulk semiconductor and the strained contact, whose strain energy is the learned potential's, at the chemical potentials given, which are in the middle of any range that is left free, and against the pure element for any added atoms. That with no reservoir has each cell at the potentials that favour it least, of those that the two crystals allow with the difference between the two mixed elements held as given. A relaxation has settled once its forces are under 0.12 eV/Å and the next step promises under 0.03 eV, or once they are under 0.35 eV/Å and two steps have gained under 0.03 eV.", "check_against_measurements": {"summary": "The calculated electron barriers were compared with 84 published values, for cleanly laid metals and a few silicides on 16 semiconductors, and their difference between two semiconductors under one contact was 0.42 eV off (root mean square), or 0.38 eV without two partly finished cases. Diamond, SiC, GaN and ZnO were then set aside, as their barriers had been 0.6 to 1.2 eV off in separate checks of changing the contact, and on the other eleven it was 0.30 eV off, against 0.58 eV for predicting none, with barriers that were 0.16 eV too low on average, and nearly 0.4 eV on ZnS, ZnTe and CdTe. The difference between two contacts on one III–V crystal was worse than predicting none, and so was that between two nitrides or other such compounds on Si or Ge. On Ge, counting a later comparison, six of the seven contacts that were calculated under 0.35 eV measure 0.49 to 0.60. The ordered alloys, InAs, GaSb, AlSb, AlP, BP, BAs, BeTe, CdSe, the polar faces of CdS, compound contacts on any of these but Si and Ge, hole barriers, interface energies and the effect of changing the face are unchecked.", "properties": {"electron barrier": {"bar": "missed, with an error in a change of 0.42 eV, against a bar of 0.40 and 1.50 for predicting no change, once two partly finished cases are counted", "least_change_taken_as_resolved": "0.45 eV"}}, "failed": {"a barrier's change between two contacts on one III–V crystal": "an error in a change of 0.22 eV, against a bar of 0.40 and 0.17 for predicting no change", "a barrier's change between two nitrides or other such compounds on Si or Ge": "an error in a change of 0.36 eV, against a bar of 0.40 and 0.26 for predicting no change"}}, "notes": ["every interface is clean and at 0 K; the search lets the outer 3 to 4 Å of each crystal mix, which for a reactive metal can take up most or all of the contact, as that may be only 11 Å thick", "the search is short and can miss the lowest arrangement, and the barriers have no image lowering or band bending", "the k-mesh is shifted to leave out the zone's centre, so states at a band's very edge aren't sampled; a negative barrier means that the Fermi level lies in the band, and its size is rough", "VASP supplied the band edges' small steps from the k-mesh to the true extrema, and the spin–orbit shift", "the two mixed elements' chemical potentials differ as the energies of formation of InP and GaP do, or as nearly as the contact allows", "InGaP₂ is an ordered crystal, which stands for the alloy with equal parts"], "caution": "Some of these results are doubtful; see the notes after them.", "electron_barrier_eV": 0.95, "hole_barrier_eV": 0.79, "hse06_band_gap_eV": 1.73, "interface_energy_J_per_m2": 0.71, "interface_energy_with_no_reservoir_J_per_m2": 0.71, "values_are": "means over the cells", "cells_without_a_result": 0, "barrier_standard_error_eV": 0.1, "barrier_standard_error_is": "from the 0.14 eV by which such a contact's cells usually scatter", "chemical_potentials_against_the_elements_eV": {"In": 0.0, "Ga": 0.0, "P": -0.85}, "cells": [{"contact_face": "(010)", "contact_strains_percent": [0.1, -1.1], "area_angstrom2": 80.1, "formula": "Ga78In26P40", "electron_barrier_eV": 0.97, "hole_barrier_eV": 0.76, "interface_energy_J_per_m2": 0.68, "k_mesh": [4, 4, 1], "largest_force_eV_per_angstrom": 0.071, "relaxation_settled": true, "thickest_mixed_layer_angstrom": 0.0, "contact_atoms": 58, "contact_atoms_over_3.6_angstrom_from_the_semiconductors": 40, "structure_from_the_learned_potential": {"lattice_angstrom": [[4.002, 8.004, 0.0], [-8.004, 4.002, 0.0], [-2.244, -4.302, 39.91]], "species": ["Ga", "Ga", "Ga", "Ga", "Ga", "Ga", "Ga", "Ga", "Ga", "Ga", "Ga", "Ga", "Ga", "Ga", "In", "In", "In", "In", "In", "P", "P", "P", "P", "P", "Ga", "Ga", "Ga", "Ga", "Ga", "P", "P", "P", "P", "P", "In", "In", "In", "In", "In", "P", "P", "P", "P", "P", "Ga", "Ga", "Ga", "Ga", "Ga", "P", "P", "P", "P", "P", "In", "In", "In", "In", "In", "P", "P", "P", "P", "P", "Ga", "Ga", "Ga", "Ga", "Ga", "P", "P", "P", "P", "P", "In", "In", "In", "In", "In", "P", "P", "P", "P", "P", "Ga", "Ga", "Ga", "Ga", "Ga", "P", "P", "P", "P", "P", "Ga", "Ga", "In", "In", "In", "Ga", "Ga", "In", "In", "Ga", "In", "Ga", "Ga", "Ga", "Ga", "Ga", "Ga", "Ga", "Ga", "Ga", "Ga", "Ga", "Ga", "Ga", "Ga", "Ga", "Ga", "Ga", "Ga", "Ga", "Ga", "Ga", "Ga", "Ga", "Ga", "Ga", "Ga", "Ga", "Ga", "Ga", "Ga", "Ga", "Ga", "Ga", "Ga", "Ga", "Ga", "Ga", "Ga", "Ga"], "cartesian_positions_angstrom": [[-1.171, 7.407, -13.605], [-0.535, 4.656, -13.526], [0.954, 8.835, -13.585], [0.164, 1.932, -13.372], [-2.735, 5.546, -12.448], [-5.163, 6.217, -13.305], [-4.288, 3.422, -13.39], [-3.522, 10.062, -13.36], [1.669, 6.033, -13.449], [2.894, 7.942, -12.03], [-2.013, 2.938, -12.124], [-6.332, 3.977, -11.879], [-5.482, 8.213, -11.725], [-2.754, 8.182, -11.769], [-2.078, 6.072, -9.9], [-1.94, 1.676, -9.829], [-6.0, 5.983, -9.986], [2.101, 6.239, -9.91], [-2.024, 9.988, -9.892], [0.004, 6.041, -8.432], [0.053, 1.993, -8.321], [-4.045, 6.004, -8.316], [-3.993, 1.974, -8.356], [-3.982, 10.039, -8.263], [-3.978, 3.996, -7.032], [-4.024, 8.01, -7.007], [0.032, 0.016, -6.972], [0.001, 4.024, -7.072], [-0.023, 8.0, -7.027], [-5.966, 3.998, -5.7], [1.977, 4.009, -5.721], [1.99, 8.007, -5.72], [-1.98, 4.006, -5.732], [-2.01, 7.995, -5.715], [-2.001, 10.005, -4.164], [-6.003, 6.003, -4.164], [2.001, 6.003, -4.164], [-2.001, 2.001, -4.164], [-2.001, 6.003, -4.164], [0.0, 10.005, -2.616], [-4.002, 6.003, -2.616], [-4.002, 10.005, -2.616], [0.0, 2.001, -2.616], [0.0, 6.003, -2.616], [-4.002, 4.002, -1.308], [-4.002, 8.004, -1.308], [0.0, 0.0, -1.308], [0.0, 4.002, -1.308], [0.0, 8.004, -1.308], [-6.003, 4.002, 0.0], [2.001, 4.002, 0.0], [2.001, 8.004, 0.0], [-2.001, 4.002, 0.0], [-2.001, 8.004, 0.0], [-2.001, 10.005, 1.549], [-6.003, 6.003, 1.549], [2.001, 6.003, 1.549], [-2.001, 2.001, 1.549], [-2.001, 6.003, 1.549], [0.0, 10.005, 3.098], [-4.002, 6.003, 3.098], [-4.002, 10.005, 3.098], [0.0, 2.001, 3.098], [0.0, 6.003, 3.098], [-4.002, 4.002, 4.406], [-4.002, 8.004, 4.406], [0.0, 0.0, 4.406], [0.0, 4.002, 4.406], [0.0, 8.004, 4.406], [-6.002, 3.994, 5.704], [2.0, 3.996, 5.713], [2.0, 8.005, 5.705], [-1.997, 3.998, 5.718], [-2.002, 7.991, 5.719], [1.987, 6.008, 7.251], [-6.01, 5.991, 7.254], [-2.001, 10.002, 7.256], [-1.989, 1.994, 7.265], [-2.007, 5.993, 7.281], [-4.012, 10.012, 8.794], [-3.998, 2.008, 8.808], [0.005, 6.007, 8.829], [0.009, 1.965, 8.826], [-4.026, 5.968, 8.823], [-4.032, 8.004, 10.063], [0.011, 3.978, 10.1], [0.026, 8.029, 10.119], [-3.991, 11.974, 10.156], [-4.022, 3.974, 10.156], [-2.037, 8.024, 11.369], [-5.995, 7.966, 11.408], [2.019, 8.062, 11.463], [-1.986, 4.027, 11.425], [-6.008, 3.846, 11.529], [-1.954, 6.038, 12.588], [-2.121, 9.861, 12.866], [1.847, 5.987, 12.945], [-5.981, 5.955, 13.006], [-1.968, 2.056, 13.141], [-0.318, 9.535, 14.601], [-3.963, 9.948, 14.638], [-3.544, 5.845, 14.803], [-0.4, 6.525, 14.796], [0.154, 2.47, 14.901], [1.91, 4.575, 15.952], [-3.846, 3.374, 16.289], [-1.27, 4.207, 16.15], [3.689, 8.269, 16.158], [-2.531, 7.968, 16.24], [1.15, 8.307, 16.365], [-5.872, 5.367, 16.403], [-2.33, 10.536, 16.549], [-1.443, 4.447, 18.633], [-5.511, 6.348, 18.721], [0.514, 8.407, 18.763], [-3.492, 10.314, 18.79], [-3.85, 3.093, 18.783], [0.122, 0.96, 18.673], [-1.877, 7.169, 18.588], [2.14, 5.058, 18.64], [-1.815, 2.097, 20.098], [-5.889, 4.053, 20.204], [0.132, 6.087, 20.104], [-3.87, 8.032, 20.176], [0.528, 3.37, 20.11], [-3.446, 5.399, 20.102], [2.504, 7.362, 20.218], [-1.456, 9.377, 20.231], [-2.457, 2.389, 22.491], [-6.449, 4.331, 22.608], [-0.449, 6.385, 22.537], [-4.462, 8.325, 22.599], [-0.876, 9.041, 22.63], [3.21, 7.029, 22.594], [-2.915, 5.069, 22.525], [1.177, 3.08, 22.515], [1.21, 8.05, 23.914], [-2.85, 10.012, 24.126], [-0.833, 4.117, 23.909], [-4.94, 5.995, 24.126], [-0.44, 1.44, 23.956], [-4.442, 3.306, 24.031], [1.551, 5.348, 24.049], [-2.52, 7.29, 24.018]]}, "structure_relaxed_in_r2scan": {"lattice_angstrom": [[4.002, 8.004, 0.0], [-8.004, 4.002, 0.0], [-2.197, -4.27, 40.022]], "species": ["Ga", "Ga", "Ga", "Ga", "Ga", "Ga", "Ga", "Ga", "Ga", "Ga", "Ga", "Ga", "Ga", "Ga", "In", "In", "In", "In", "In", "P", "P", "P", "P", "P", "Ga", "Ga", "Ga", "Ga", "Ga", "P", "P", "P", "P", "P", "In", "In", "In", "In", "In", "P", "P", "P", "P", "P", "Ga", "Ga", "Ga", "Ga", "Ga", "P", "P", "P", "P", "P", "In", "In", "In", "In", "In", "P", "P", "P", "P", "P", "Ga", "Ga", "Ga", "Ga", "Ga", "P", "P", "P", "P", "P", "In", "In", "In", "In", "In", "P", "P", "P", "P", "P", "Ga", "Ga", "Ga", "Ga", "Ga", "P", "P", "P", "P", "P", "Ga", "Ga", "In", "In", "In", "Ga", "Ga", "In", "In", "Ga", "In", "Ga", "Ga", "Ga", "Ga", "Ga", "Ga", "Ga", "Ga", "Ga", "Ga", "Ga", "Ga", "Ga", "Ga", "Ga", "Ga", "Ga", "Ga", "Ga", "Ga", "Ga", "Ga", "Ga", "Ga", "Ga", "Ga", "Ga", "Ga", "Ga", "Ga", "Ga", "Ga", "Ga", "Ga", "Ga", "Ga", "Ga", "Ga", "Ga"], "cartesian_positions_angstrom": [[-1.239, 7.44, -13.673], [-0.537, 4.68, -13.618], [0.989, 8.772, -13.613], [0.163, 1.854, -13.489], [-2.699, 5.519, -12.434], [-5.121, 6.152, -13.36], [-4.307, 3.388, -13.405], [-3.56, 10.03, -13.438], [1.718, 5.998, -13.504], [2.823, 7.912, -11.966], [-1.981, 2.891, -12.224], [-6.422, 3.965, -11.87], [-5.449, 8.177, -11.766], [-2.66, 8.222, -11.759], [-2.083, 6.019, -9.899], [-1.952, 1.867, -9.832], [-5.988, 5.978, -9.97], [2.099, 6.131, -9.909], [-2.019, 10.007, -9.856], [0.002, 6.039, -8.43], [0.052, 2.007, -8.316], [-4.04, 6.002, -8.3], [-3.99, 1.99, -8.33], [-3.987, 10.037, -8.246], [-3.985, 4.002, -7.012], [-4.021, 8.009, -6.998], [0.02, 0.022, -6.974], [0.004, 4.034, -7.063], [-0.018, 7.995, -7.03], [-5.978, 4.0, -5.698], [1.978, 4.011, -5.717], [1.989, 8.009, -5.717], [-1.981, 4.009, -5.727], [-2.006, 7.997, -5.714], [-2.001, 10.005, -4.164], [-6.003, 6.003, -4.164], [2.001, 6.003, -4.164], [-2.001, 2.001, -4.164], [-2.001, 6.003, -4.164], [0.0, 10.005, -2.616], [-4.002, 6.003, -2.616], [-4.002, 10.005, -2.616], [0.0, 2.001, -2.616], [0.0, 6.003, -2.616], [-4.002, 4.002, -1.308], [-4.002, 8.004, -1.308], [0.0, 0.0, -1.308], [0.0, 4.002, -1.308], [0.0, 8.004, -1.308], [-6.003, 4.002, 0.0], [2.001, 4.002, 0.0], [2.001, 8.004, 0.0], [-2.001, 4.002, 0.0], [-2.001, 8.004, 0.0], [-2.001, 10.005, 1.549], [-6.003, 6.003, 1.549], [2.001, 6.003, 1.549], [-2.001, 2.001, 1.549], [-2.001, 6.003, 1.549], [0.0, 10.005, 3.098], [-4.002, 6.003, 3.098], [-4.002, 10.005, 3.098], [0.0, 2.001, 3.098], [0.0, 6.003, 3.098], [-4.002, 4.002, 4.406], [-4.002, 8.004, 4.406], [0.0, 0.0, 4.406], [0.0, 4.002, 4.406], [0.0, 8.004, 4.406], [-6.002, 3.997, 5.702], [2.0, 4.0, 5.712], [1.998, 8.009, 5.702], [-1.997, 4.0, 5.715], [-2.002, 7.995, 5.716], [1.988, 6.011, 7.247], [-6.009, 5.992, 7.251], [-1.995, 10.004, 7.253], [-1.989, 1.996, 7.262], [-2.004, 5.995, 7.277], [-4.009, 10.022, 8.779], [-3.993, 2.01, 8.804], [0.006, 6.012, 8.822], [0.008, 1.963, 8.818], [-4.023, 5.976, 8.812], [-4.027, 8.014, 10.043], [0.009, 3.978, 10.086], [0.027, 8.031, 10.12], [-3.983, 11.975, 10.152], [-4.018, 3.983, 10.147], [-2.044, 8.034, 11.347], [-5.995, 7.976, 11.378], [2.027, 8.062, 11.462], [-1.982, 4.039, 11.418], [-5.999, 3.86, 11.514], [-1.918, 6.059, 12.579], [-2.12, 9.874, 12.838], [1.804, 5.984, 12.929], [-5.994, 5.979, 12.964], [-1.962, 2.07, 13.118], [-0.313, 9.534, 14.582], [-3.96, 9.916, 14.618], [-3.569, 5.829, 14.754], [-0.438, 6.57, 14.782], [0.186, 2.458, 14.907], [1.803, 4.673, 15.92], [-3.866, 3.418, 16.318], [-1.247, 4.235, 16.141], [3.693, 8.258, 16.131], [-2.667, 8.016, 16.227], [1.164, 8.334, 16.384], [-5.882, 5.353, 16.436], [-2.334, 10.563, 16.571], [-1.454, 4.437, 18.622], [-5.516, 6.325, 18.73], [0.485, 8.389, 18.766], [-3.436, 10.304, 18.815], [-3.823, 3.086, 18.798], [0.137, 0.926, 18.634], [-1.875, 7.14, 18.5], [2.188, 5.032, 18.616], [-1.804, 2.052, 20.124], [-5.842, 4.058, 20.256], [0.153, 6.066, 20.128], [-3.83, 8.034, 20.197], [0.525, 3.344, 20.117], [-3.43, 5.42, 20.131], [2.513, 7.32, 20.199], [-1.422, 9.383, 20.267], [-2.451, 2.402, 22.52], [-6.44, 4.382, 22.643], [-0.47, 6.396, 22.544], [-4.46, 8.346, 22.62], [-0.831, 9.04, 22.655], [3.243, 7.04, 22.59], [-2.914, 5.059, 22.568], [1.198, 3.088, 22.533], [1.217, 8.006, 23.942], [-2.853, 10.004, 24.17], [-0.82, 4.075, 23.972], [-4.913, 5.976, 24.192], [-0.461, 1.424, 24.011], [-4.464, 3.268, 24.087], [1.516, 5.31, 24.082], [-2.524, 7.279, 24.11]]}}, {"contact_face": "(110)", "contact_strains_percent": [1.5, -1.1], "area_angstrom2": 80.1, "formula": "Ga81In20P40", "electron_barrier_eV": 0.92, "hole_barrier_eV": 0.81, "interface_energy_J_per_m2": 0.74, "rough_electron_barriers_at_the_semiconductors_upper_and_lower_faces_from_the_field_in_its_middle_eV": [0.77, 1.08], "k_mesh": [4, 4, 1], "largest_force_eV_per_angstrom": 0.081, "relaxation_settled": true, "thickest_mixed_layer_angstrom": 0.0, "contact_atoms": 61, "contact_atoms_over_3.6_angstrom_from_the_semiconductors": 47, "structure_from_the_learned_potential": {"lattice_angstrom": [[4.002, 8.004, 0.0], [-8.004, 4.002, 0.0], [1.667, 0.679, 38.23]], "species": ["Ga", "Ga", "Ga", "Ga", "Ga", "Ga", "Ga", "Ga", "Ga", "Ga", "Ga", "Ga", "Ga", "Ga", "In", "In", "In", "In", "In", "P", "P", "P", "P", "P", "Ga", "Ga", "Ga", "Ga", "Ga", "P", "P", "P", "P", "P", "In", "In", "In", "In", "In", "P", "P", "P", "P", "P", "Ga", "Ga", "Ga", "Ga", "Ga", "P", "P", "P", "P", "P", "In", "In", "In", "In", "In", "P", "P", "P", "P", "P", "Ga", "Ga", "Ga", "Ga", "Ga", "P", "P", "P", "P", "P", "In", "In", "In", "In", "In", "P", "P", "P", "P", "P", "Ga", "Ga", "Ga", "Ga", "Ga", "P", "P", "P", "P", "P", "Ga", "Ga", "Ga", "Ga", "Ga", "Ga", "Ga", "Ga", "Ga", "Ga", "Ga", "Ga", "Ga", "Ga", "Ga", "Ga", "Ga", "Ga", "Ga", "Ga", "Ga", "Ga", "Ga", "Ga", "Ga", "Ga", "Ga", "Ga", "Ga", "Ga", "Ga", "Ga", "Ga", "Ga", "Ga", "Ga", "Ga", "Ga", "Ga", "Ga", "Ga", "Ga", "Ga", "Ga", "Ga", "Ga", "Ga"], "cartesian_positions_angstrom": [[-2.44, 9.512, -13.914], [-3.451, 5.37, -13.692], [-6.42, 5.66, -13.773], [2.891, 5.965, -13.532], [0.54, 7.475, -13.514], [-0.273, 3.823, -13.356], [-1.87, 1.765, -13.0], [-4.468, 2.91, -12.871], [-3.877, 7.652, -12.556], [-2.334, 3.94, -11.688], [-1.38, 8.078, -11.857], [2.811, 7.787, -11.633], [1.706, 4.072, -11.774], [-6.62, 4.117, -11.742], [-6.011, 6.034, -9.921], [-1.972, 10.003, -9.974], [-1.999, 1.915, -9.858], [-2.007, 6.062, -10.015], [1.972, 5.985, -9.834], [0.015, 2.013, -8.302], [-4.023, 2.002, -8.321], [-3.987, 6.032, -8.38], [-3.97, 9.981, -8.345], [-0.056, 6.013, -8.333], [-3.985, 4.026, -7.049], [-3.99, 8.004, -7.025], [0.016, -0.011, -7.028], [-0.011, 4.015, -7.009], [-0.015, 8.008, -7.013], [-5.985, 4.004, -5.725], [2.006, 4.004, -5.72], [2.006, 7.998, -5.724], [-2.007, 4.008, -5.712], [-2.003, 8.0, -5.702], [-2.001, 10.005, -4.164], [-6.003, 6.003, -4.164], [2.001, 6.003, -4.164], [-2.001, 2.001, -4.164], [-2.001, 6.003, -4.164], [0.0, 10.005, -2.616], [-4.002, 6.003, -2.616], [-4.002, 10.005, -2.616], [0.0, 2.001, -2.616], [0.0, 6.003, -2.616], [-4.002, 4.002, -1.308], [-4.002, 8.004, -1.308], [0.0, 0.0, -1.308], [0.0, 4.002, -1.308], [0.0, 8.004, -1.308], [-6.003, 4.002, 0.0], [2.001, 4.002, 0.0], [2.001, 8.004, 0.0], [-2.001, 4.002, 0.0], [-2.001, 8.004, 0.0], [-2.001, 10.005, 1.549], [-6.003, 6.003, 1.549], [2.001, 6.003, 1.549], [-2.001, 2.001, 1.549], [-2.001, 6.003, 1.549], [0.0, 10.005, 3.098], [-4.002, 6.003, 3.098], [-4.002, 10.005, 3.098], [0.0, 2.001, 3.098], [0.0, 6.003, 3.098], [-4.002, 4.002, 4.406], [-4.002, 8.004, 4.406], [0.0, 0.0, 4.406], [0.0, 4.002, 4.406], [0.0, 8.004, 4.406], [-6.001, 3.99, 5.713], [2.001, 3.985, 5.718], [1.999, 8.004, 5.707], [-2.0, 4.008, 5.716], [-1.999, 8.007, 5.717], [1.99, 6.0, 7.242], [-2.006, 2.002, 7.251], [-6.008, 5.982, 7.266], [-2.007, 6.012, 7.266], [-1.986, 10.004, 7.274], [-4.014, 10.003, 8.788], [0.001, 6.017, 8.818], [-4.007, 5.967, 8.827], [-0.017, 1.995, 8.814], [-3.98, 1.99, 8.845], [-4.026, 7.999, 10.069], [-0.017, 4.01, 10.094], [3.993, 7.988, 10.101], [-0.002, 8.0, 10.154], [-3.98, 3.976, 10.164], [-2.055, 7.978, 11.394], [1.97, 4.031, 11.405], [-6.028, 4.022, 11.422], [-1.945, 3.989, 11.512], [2.041, 7.988, 11.527], [-2.066, 10.011, 12.695], [-6.02, 6.056, 12.684], [-1.765, 2.0, 12.842], [-1.979, 6.02, 12.815], [2.029, 5.963, 12.82], [-0.064, 9.49, 14.011], [-4.086, 5.705, 14.184], [-3.97, 9.498, 14.354], [-0.266, 7.024, 14.385], [0.415, 1.898, 14.544], [1.501, 5.517, 15.395], [-2.005, 2.003, 15.483], [-2.73, 7.593, 15.467], [-4.34, 3.537, 15.559], [-7.134, 3.625, 15.549], [-4.004, 5.828, 16.852], [0.078, 3.714, 16.417], [-1.852, 9.758, 16.9], [1.948, 7.827, 16.692], [-2.417, 3.794, 17.409], [-6.531, 5.698, 17.234], [-0.576, 7.471, 17.114], [-4.512, 9.672, 17.178], [-3.935, 2.216, 18.673], [-0.016, 0.097, 18.498], [-2.04, 6.205, 18.67], [1.963, 4.167, 18.572], [1.432, 8.106, 19.287], [-2.546, 10.094, 19.436], [-0.555, 4.066, 19.214], [-4.626, 6.12, 19.434], [-4.732, 3.929, 20.626], [-0.763, 1.954, 20.535], [-2.8, 7.901, 20.616], [1.159, 5.956, 20.543], [0.581, 9.739, 21.271], [-3.375, 11.923, 21.129], [-1.342, 5.73, 21.309], [-5.409, 7.91, 21.26], [-1.002, 8.224, 22.592], [3.078, 6.489, 22.466], [-2.998, 4.399, 22.689], [1.011, 2.591, 22.733], [0.6, 6.281, 23.242], [-3.613, 8.288, 23.218], [-1.624, 2.165, 23.067], [-5.683, 4.286, 23.102]]}, "structure_relaxed_in_r2scan": {"lattice_angstrom": [[4.002, 8.004, 0.0], [-8.004, 4.002, 0.0], [1.6, 0.655, 38.272]], "species": ["Ga", "Ga", "Ga", "Ga", "Ga", "Ga", "Ga", "Ga", "Ga", "Ga", "Ga", "Ga", "Ga", "Ga", "In", "In", "In", "In", "In", "P", "P", "P", "P", "P", "Ga", "Ga", "Ga", "Ga", "Ga", "P", "P", "P", "P", "P", "In", "In", "In", "In", "In", "P", "P", "P", "P", "P", "Ga", "Ga", "Ga", "Ga", "Ga", "P", "P", "P", "P", "P", "In", "In", "In", "In", "In", "P", "P", "P", "P", "P", "Ga", "Ga", "Ga", "Ga", "Ga", "P", "P", "P", "P", "P", "In", "In", "In", "In", "In", "P", "P", "P", "P", "P", "Ga", "Ga", "Ga", "Ga", "Ga", "P", "P", "P", "P", "P", "Ga", "Ga", "Ga", "Ga", "Ga", "Ga", "Ga", "Ga", "Ga", "Ga", "Ga", "Ga", "Ga", "Ga", "Ga", "Ga", "Ga", "Ga", "Ga", "Ga", "Ga", "Ga", "Ga", "Ga", "Ga", "Ga", "Ga", "Ga", "Ga", "Ga", "Ga", "Ga", "Ga", "Ga", "Ga", "Ga", "Ga", "Ga", "Ga", "Ga", "Ga", "Ga", "Ga", "Ga", "Ga", "Ga", "Ga"], "cartesian_positions_angstrom": [[-2.462, 9.53, -13.932], [-3.454, 5.382, -13.708], [-6.398, 5.678, -13.883], [2.875, 5.931, -13.524], [0.57, 7.541, -13.546], [-0.317, 3.792, -13.378], [-1.894, 1.764, -12.948], [-4.532, 2.915, -12.834], [-3.873, 7.653, -12.608], [-2.362, 3.948, -11.683], [-1.394, 8.084, -11.902], [2.868, 7.752, -11.676], [1.682, 3.994, -11.79], [-6.596, 4.2, -11.747], [-6.03, 6.04, -9.864], [-1.95, 10.054, -9.99], [-2.005, 1.89, -9.853], [-2.007, 6.067, -10.02], [1.983, 5.971, -9.841], [-0.012, 2.011, -8.278], [-4.02, 1.993, -8.313], [-3.98, 6.033, -8.368], [-3.955, 9.97, -8.352], [-0.052, 6.005, -8.337], [-3.987, 4.023, -7.044], [-3.986, 8.001, -7.02], [0.009, -0.024, -7.028], [-0.019, 4.016, -7.001], [-0.019, 8.0, -7.01], [-5.99, 4.003, -5.723], [2.005, 4.005, -5.719], [2.0, 7.996, -5.721], [-2.013, 4.01, -5.702], [-2.005, 7.999, -5.695], [-2.001, 10.005, -4.164], [-6.003, 6.003, -4.164], [2.001, 6.003, -4.164], [-2.001, 2.001, -4.164], [-2.001, 6.003, -4.164], [0.0, 10.005, -2.616], [-4.002, 6.003, -2.616], [-4.002, 10.005, -2.616], [0.0, 2.001, -2.616], [0.0, 6.003, -2.616], [-4.002, 4.002, -1.308], [-4.002, 8.004, -1.308], [0.0, 0.0, -1.308], [0.0, 4.002, -1.308], [0.0, 8.004, -1.308], [-6.003, 4.002, 0.0], [2.001, 4.002, 0.0], [2.001, 8.004, 0.0], [-2.001, 4.002, 0.0], [-2.001, 8.004, 0.0], [-2.001, 10.005, 1.549], [-6.003, 6.003, 1.549], [2.001, 6.003, 1.549], [-2.001, 2.001, 1.549], [-2.001, 6.003, 1.549], [0.0, 10.005, 3.098], [-4.002, 6.003, 3.098], [-4.002, 10.005, 3.098], [0.0, 2.001, 3.098], [0.0, 6.003, 3.098], [-4.002, 4.002, 4.406], [-4.002, 8.004, 4.406], [0.0, 0.0, 4.406], [0.0, 4.002, 4.406], [0.0, 8.004, 4.406], [-6.002, 3.994, 5.715], [1.999, 3.99, 5.717], [1.998, 8.013, 5.709], [-2.003, 4.013, 5.718], [-1.999, 8.008, 5.716], [1.987, 6.006, 7.24], [-2.005, 2.009, 7.258], [-6.011, 5.987, 7.268], [-2.01, 6.016, 7.273], [-1.984, 10.003, 7.273], [-4.015, 10.007, 8.779], [0.004, 6.033, 8.817], [-4.014, 5.979, 8.831], [-0.016, 2.014, 8.818], [-3.984, 2.001, 8.845], [-4.036, 8.012, 10.075], [-0.017, 4.033, 10.103], [3.99, 7.993, 10.084], [0.003, 8.015, 10.16], [-3.981, 3.988, 10.17], [-2.066, 8.013, 11.39], [1.97, 4.057, 11.433], [-6.043, 4.039, 11.41], [-1.946, 4.013, 11.521], [2.054, 8.0, 11.518], [-2.038, 10.046, 12.696], [-6.059, 6.064, 12.689], [-1.712, 2.009, 12.828], [-1.984, 6.072, 12.806], [1.983, 5.994, 12.866], [-0.03, 9.476, 13.958], [-4.104, 5.644, 14.158], [-3.905, 9.482, 14.404], [-0.222, 7.013, 14.379], [0.392, 1.889, 14.571], [1.55, 5.5, 15.441], [-2.041, 1.962, 15.454], [-2.678, 7.506, 15.418], [-4.301, 3.495, 15.541], [-7.052, 3.643, 15.579], [-3.969, 5.778, 16.82], [0.087, 3.717, 16.456], [-1.803, 9.706, 16.848], [1.988, 7.839, 16.712], [-2.402, 3.745, 17.384], [-6.501, 5.69, 17.267], [-0.566, 7.38, 17.096], [-4.473, 9.673, 17.235], [-3.96, 2.291, 18.756], [-0.051, 0.173, 18.535], [-2.08, 6.196, 18.672], [1.929, 4.187, 18.576], [1.319, 8.061, 19.256], [-2.603, 10.051, 19.348], [-0.633, 4.034, 19.235], [-4.678, 6.115, 19.399], [-4.69, 3.951, 20.656], [-0.682, 1.932, 20.58], [-2.751, 7.899, 20.604], [1.253, 5.936, 20.549], [0.601, 9.708, 21.295], [-3.35, 11.816, 21.103], [-1.325, 5.682, 21.265], [-5.362, 7.878, 21.248], [-1.037, 8.211, 22.61], [3.022, 6.637, 22.574], [-3.012, 4.458, 22.716], [0.973, 2.677, 22.759], [0.53, 6.154, 23.176], [-3.627, 8.309, 23.202], [-1.62, 2.218, 23.079], [-5.739, 4.274, 23.087]]}}], "notes_on_the_results": {"notes": ["along (001) this ordered alloy is a stack of pure planes, and the search tried only three of each face's four endings, so which parent compound's layer meets the contact, and a surplus of up to a plane, may come from that limit or from only a slight preference"]}, "run_times": ["structure search with the learned potential PET-MAD, 2 runs (141 to 144 atoms): 484 to 839 s each on 16 vCPUs (AMD EPYC).", "r²SCAN relaxation in our DFT code, 2 runs (141 to 144 atoms): 123 to 208 s each on 16 vCPUs (Intel Xeon).", "r²SCAN single point in our DFT code (144 atoms): 682 s on 60 vCPUs (Intel Xeon).", "r²SCAN single point in our DFT code (141 atoms): 325 s on 16 vCPUs (Intel Xeon)."]}